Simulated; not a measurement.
{"formula": "CsTmZnTe3", "space_group": "Cmcm", "property": "point defect", "of": {"defect": "Li on Zn's site"}, "method": {"name": "r²SCAN+rVV10 supercell at one k-point, searched from several starting structures in PBEsol, corrected for its size, and set against HSE06's band edges", "program": "VASP 6.6.1, with our DFT code for the band edges and the permittivity, and pydefect 0.10.1 for the correction", "known_error": "Twenty-four acceptors' levels were 0.26 eV from measured ones on average, and mostly too deep; formation energies were 0.5 eV off for Schottky and Frenkel pairs, nearly all in halides, and a like calculation of neutral oxygen vacancies was 0.8 eV off."}, "notes": ["Charges from +1 to −1 were calculated, in a supercell of 48 atoms whose images lie 10.6 Å apart. There, at one mean-value k-point, away from Γ, VASP relaxed ten defect structures with PBEsol, and then, with r²SCAN+rVV10, the best at each charge that the defect held. A relaxation stops, often at its first step in the second functional, once it is predicted to gain under 4 meV more in the first or 8 meV in the second, and that gain is counted. One that runs out of steps may have up to 50 meV left. The size correction (after Kumagai and Oba) uses a static permittivity of 7.1 to 13.5 by axis.", "The competing phases have Tm only as trivalent, so a real phase with another valence could raise the defect's least cost.", "Only the nearest neighbours are listed, so longer bonds may be left out.", "The remaining notes are on the crystal's structure and ground state.", "Tm is calculated as trivalent, with its 4f electrons held in the core, so their moment and levels are left out. Its PAW file is pslibrary's, regenerated with an added f projector that was set by agreement with VASP.", "Tm's empty 4f level may really lie below the conduction band, and narrow the gap.", "The gap in r²SCAN+rVV10 is typically 20 to 30% too narrow, by our tests.", "With spin–orbit coupling a gap in r²SCAN+rVV10 is usually too narrow, so it needn't be nearer the real one than the gap without.", "The ground state's values with spin–orbit coupling are our DFT code's without it, plus the changes that VASP finds in r²SCAN, since our DFT code can't add it with our PAW files that hold 4f electrons in the core."], "caution": "The crystal's structure or ground state is in some doubt; see the notes after the results.", "structure": {"cell": {"a": 4.346, "b": 16.742, "c": 11.509}, "sites": [["Cs", "4c", 0, 0.2549, 0.25], ["Tm", "4a", 0, 0, 0], ["Zn", "4c", 0, 0.5401, 0.25], ["Te", "4c", 0, 0.9419, 0.25], ["Te", "8f", 0, 0.3784, 0.5547]], "relaxed_in": "r²SCAN+rVV10", "starting_structure": "a measured one from the Crystallography Open Database"}, "values": {"host_band_gap_eV": 2.09, "stable_charges": [0, -1], "transition_levels": [{"charges": "0/-1", "above_valence_band_eV": 0.05, "below_conduction_band_eV": 2.04, "kind": "shallow acceptor"}], "formation_energy_with_fermi_level_at_valence_band_top_eV": {"+1": 1.19, "0": 0.54, "-1": 0.58}, "formation_energy_with_fermi_level_in_mid_gap_eV": -0.46, "growth_for_these_energies": {"favours_the_defect": "most", "chemical_potentials_from_elements_at_0_K_eV": {"Li": -1.73, "Zn": -1.16}, "in_equilibrium_with": ["solid CsTmTe₂ (structure by analogy)", "solid Cs₂Te₅ from the Materials Project", "solid Li₂Te from the Materials Project", "solid LiTmTe₂ from Alexandria"]}}, "ground_state": {"method": "r²SCAN+rVV10", "program": "our DFT code", "energy_above_hull_meV_per_atom": 0, "magnetic_order_without_4f_moments": "none"}, "notes_on_the_results": {"notes": ["Aligned by the mean electrostatic potential, HSE06's valence-band top lies 0.22 eV below r²SCAN+rVV10's, and its conduction-band bottom 0.16 eV above r²SCAN+rVV10's, whose gap is 1.71 eV with the supercell's settings. These values leave out spin–orbit coupling, which narrows the ground state's gap by 0.24 eV. The 4f electrons of Tm are held in the core, so any band edge, level or trapping that they would bring is left out. Unless it is said below, a deep level stays put while those edges move, so its depth changes by that edge's shift.", "The level (0/−1) is shallow: no deeper state of its hole was found by a search that began in PBEsol, and a hydrogen-like model with a calculated band mass of 0.39 free-electron masses binds it by roughly 0.046 eV. No positive state was found to be stable in the gap (though the crossing (+1/−1) lies only 0.30 eV inside the valence band).", "At a charge of −1, it has 4 Te at 2.72 to 2.80 Å, where Zn had 4 Te at 2.63 to 2.72 Å.", "At a charge of +1 it or the atoms near it can rearrange, but the best such structure that was found misses being stable by 0.65 eV where it comes nearest: it has 4 Te at 2.61 to 2.70 Å, where Zn had 4 Te at 2.63 to 2.72 Å, and lies 1.2 Å off the site, and 2 Te atoms have moved 0.9 Å towards the defect's site, and two Te have formed a bond of 2.89 Å.", "With the Fermi level less than 1.50 eV below the conduction-band bottom its energy is below zero, so it would form until it had pushed the Fermi level back.", "The remaining notes are on the crystal's structure and ground state.", "The ground state's band edges weren't searched for again with spin–orbit coupling, so its gap with that may be too wide."]}, "run_times": {"this_property": ["Our DFT code, r²SCAN single point, 2 runs (12 atoms): 7 s (24 k-points) and 13 s (120 k-points) on 4 vCPUs (AMD EPYC).", "Our DFT code, r²SCAN single point with band energies (12 atoms, 24 k-points, bands at 49 k-points): 9 s on 16 vCPUs (Intel Xeon).", "Our DFT code, r²SCAN single point with band energies, 2 runs (12 atoms): 7 s (24 k-points, bands at 8 k-points) and 18 s (81 k-points, bands at 4 k-points) on 4 vCPUs.", "Our DFT code, HSE06 single point with band energies (12 atoms, 24 k-points, bands at 1 k-point): 2.1 min on 16 vCPUs (Intel Xeon).", "Our DFT code, r²SCAN DFPT Γ-point phonons, permittivity and Born charges with their ground state (12 atoms, 48 k-points, 768-point k-mesh for the field's response in a reduced basis): 4.2 min on one H100 GPU.", "pydefect, finite-size charge corrections, 12 runs: 2 to 3 s each on 4 vCPUs, summing to 29 s.", "Its runs, timed or not, include those on the perfect crystal, and any on an element, but not those behind its hull of competing phases."]}}